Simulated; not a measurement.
{"material": "amorphous Al₆₁Si₃₉ oxynitride with 28% N", "family": "silicate glasses and oxynitrides", "design": {"base": "Si", "second": "Al", "second_percent": 61, "third": null, "third_percent": 0, "fourth": null, "fourth_percent": 0, "nitrogen": 28}, "nominal_atomic_percent": {"Al": 24.53, "N": 16.74, "O": 43.05, "Si": 15.68}, "method": "One cell of this glass, which learned potentials quenched from the melt and DFT then relaxed. One cell's values scatter about the glass's. Springs kept the hot anions from pairing. So fast a quench leaves more disorder than a real glass has, and the composition may really crystallise or unmix. VASP then calculated the cells in r²SCAN+rVV10 at one k-point, without spin. A cell counts as relaxed if no force is over 0.15 eV/Å. A learned potential proposes how the ions follow a strain or a field, and directions in which it slides are pinned. That can leave one cell's modulus a fifth too high. The moduli are Voigt's averages, an upper bound. Neighbours are counted within 1.32 times the cation's usual distance to its three nearest anions, and their means are over the cations. The mean bond length averages each kind of bond's median. The formation energy is from the elements' crystals and molecules, whose runs had their own cutoff and k-meshes, with no correction. The electrons' responses are plain r²SCAN's. The spectrum is of independent electrons on a finer mesh, with the empty bands raised by HSE06's shift. Tauc's line is fitted where α is 30,000 to 200,000 per cm, and no gap is given where it ends well below the cells' lowest transitions. The index is at 633 nm, from ε∞ in a finite field, with that spectrum's dispersion.", "check_against_measurements": {"summary": "Against measurements on dense films and bulk glasses of oxides and oxynitrides, this method's mean error, and its root-mean-square error in a change, were: density 1% low and 5% (45 cases); Young's modulus 18% low and 21% (29 cases); index 1% high and 3% (34 cases); dielectric constant κ 3% low and 37% (76 cases); Tauc gap 13% low and 23% (31 cases, and 1 with no value). Over amorphous materials of all sorts, they were 1% high and 2% for 50 bond lengths, and 1% high and 13% for 53 coordination numbers. No formation energy or thermal conductivity was compared.", "properties": {"density": {"bar": "met", "least_change_taken_as_resolved": "12%"}, "Young's modulus": {"bar": "missed, with an error in a change of 21% (23% among films), against a bar of 11% and 64% for predicting no change", "least_change_taken_as_resolved": "26%"}, "refractive index": {"bar": "missed, with an error in a change of 4.1% among films, against a bar of 3.5% and 19% for predicting no change", "least_change_taken_as_resolved": "7%"}, "dielectric constant κ": {"bar": "missed, with an error in a change of 37% (45% among films), against a bar of 15% and 90% for predicting no change", "least_change_taken_as_resolved": "45%"}, "Tauc gap": {"bar": "missed, with an error in a change of 23%, against a bar of 9% and 39% for predicting no change", "least_change_taken_as_resolved": "26%"}, "mean bond length": {"bar": "missed, with an error in a change of 2.7% among films, against a bar of 2% and 22% for predicting no change", "least_change_taken_as_resolved": "4%"}, "mean coordination number": {"bar": "missed, with an error in a change of 13% (15% among films), against a bar of 10% and 69% for predicting no change", "least_change_taken_as_resolved": "17%"}}}, "atoms_in_the_cell": {"Al": 25, "N": 17, "O": 44, "Si": 16}, "density_g_per_cm3": 2.854, "mean_coordination": 4.268, "mean_bond_length_angstrom": 1.772, "formation_energy_ev_per_atom": -2.5, "static_dielectric_constant": 7.862, "refractive_index": 1.723, "tauc_gap_ev": 5.287, "electronic_dielectric_constant": 2.912, "hse06_gap_between_levels_at_gamma_ev": 4.494, "failures": ["It gave no elastic constants. They came out unstable, which this method's noise can cause."], "structure_from_the_learned_potential": {"cubic_cell_side_angstrom": 10.646, "positions_angstrom": {"Al": [[1.573, 2.252, 3.168], [3.502, 3.983, 9.367], [7.308, 7.361, 6.673], [6.698, 9.708, 1.284], [7.3, 8.613, 9.103], [9.73, 7.854, 2.066], [0.684, 4.325, 9.826], [1.871, 7.798, 3.598], [9.747, 2.479, 1.232], [10.374, 1.304, 8.969], [1.535, 8.591, 6.577], [1.225, 10.377, 1.319], [3.461, 10.377, 5.882], [6.608, 5.361, 8.601], [6.214, 3.563, 10.518], [4.741, 8.263, 10.638], [6.784, 10.425, 6.426], [4.439, 6.288, 2.387], [1.998, 7.583, 1.122], [4.42, 1.337, 4.072], [8.932, 1.706, 6.013], [0.714, 3.92, 5.107], [0.12, 5.151, 2.471], [4.966, 7.302, 5.014], [9.836, 6.932, 8.046]], "N": [[9.154, 1.683, 10.303], [1.25, 7.824, 10.17], [8.837, 6.67, 0.992], [3.967, 10.27, 4.105], [0.952, 7.26, 7.64], [8.407, 2.715, 2.562], [7.461, 4.97, 10.385], [5.657, 3.145, 1.543], [10.346, 4.288, 0.775], [0.808, 1.59, 1.624], [9.081, 7.02, 6.414], [3.8, 7.609, 3.572], [0.786, 6.868, 2.354], [3.093, 3.124, 0.332], [2.183, 9.142, 2.259], [1.694, 10.385, 6.469], [4.932, 9.405, 1.459]], "O": [[3.685, 7.029, 0.809], [5.436, 7.425, 6.766], [7.446, 9.11, 7.382], [3.313, 8.468, 6.391], [6.796, 7.564, 4.74], [5.052, 5.604, 4.746], [2.136, 5.272, 9.314], [0.851, 8.07, 5.01], [7.336, 6.913, 8.478], [6.789, 5.169, 6.858], [3.684, 1.569, 5.705], [6.549, 2.061, 9.714], [7.43, 10.068, 10.212], [6.056, 1.647, 3.713], [3.543, 7.487, 8.698], [9.299, 8.191, 9.269], [2.32, 0.35, 0.046], [6.144, 6.134, 2.038], [3.345, 2.851, 8.1], [2.216, 3.87, 6.012], [1.007, 3.884, 3.308], [7.089, 4.011, 4.538], [7.434, 1.355, 6.707], [6.54, 7.744, 0.105], [9.798, 0.352, 5.266], [1.13, 1.89, 4.819], [0.342, 5.643, 5.048], [7.351, 9.994, 4.782], [7.083, 0.855, 1.368], [9.2, 5.156, 3.29], [4.955, 3.541, 6.185], [3.371, 2.275, 2.923], [9.958, 5.399, 9.178], [9.493, 3.246, 5.148], [0.174, 10.294, 9.203], [3.593, 4.807, 2.356], [10.347, 9.308, 0.979], [4.996, 10.059, 6.85], [5.335, 8.904, 9.046], [7.822, 8.889, 2.387], [5.171, 4.578, 9.396], [0.973, 2.534, 9.596], [10.4, 1.703, 7.214], [9.296, 7.874, 3.905]], "Si": [[5.981, 4.58, 5.561], [3.469, 3.0, 6.512], [7.763, 8.673, 4.023], [3.996, 3.379, 1.788], [8.543, 3.831, 3.873], [6.786, 2.167, 2.4], [7.609, 1.064, 10.375], [1.999, 6.983, 8.89], [4.535, 8.514, 7.617], [0.558, 0.776, 5.914], [10.583, 8.915, 9.969], [10.151, 6.998, 5.17], [7.158, 6.417, 0.858], [1.939, 1.895, 0.215], [9.151, 5.307, 0.033], [3.873, 9.262, 2.787]]}}, "structure_relaxed_by_dft": {"cubic_cell_side_angstrom": 10.633, "positions_angstrom": {"Al": [[1.574, 2.243, 3.164], [3.498, 3.984, 9.355], [7.292, 7.349, 6.665], [6.692, 9.685, 1.269], [7.296, 8.601, 9.092], [9.693, 7.862, 2.067], [0.691, 4.322, 9.822], [1.861, 7.784, 3.585], [9.738, 2.474, 1.236], [10.361, 1.314, 8.958], [1.556, 8.56, 6.554], [1.215, 10.366, 1.32], [3.469, 10.362, 5.866], [6.603, 5.357, 8.592], [6.203, 3.548, 10.492], [4.731, 8.248, 10.619], [6.775, 10.417, 6.418], [4.43, 6.283, 2.398], [1.99, 7.572, 1.119], [4.417, 1.34, 4.063], [8.936, 1.691, 5.995], [0.718, 3.907, 5.097], [0.116, 5.151, 2.48], [4.892, 7.308, 5.052], [9.824, 6.917, 8.032]], "N": [[9.14, 1.698, 10.288], [1.242, 7.825, 10.156], [8.826, 6.662, 0.988], [3.974, 10.258, 4.096], [0.961, 7.238, 7.617], [8.4, 2.708, 2.565], [7.454, 4.956, 10.366], [5.651, 3.138, 1.535], [10.338, 4.284, 0.78], [0.811, 1.589, 1.616], [9.067, 7.015, 6.405], [3.781, 7.604, 3.564], [0.778, 6.863, 2.347], [3.09, 3.122, 0.331], [2.175, 9.134, 2.253], [1.719, 10.358, 6.482], [4.921, 9.393, 1.449]], "O": [[3.676, 7.018, 0.808], [5.437, 7.396, 6.79], [7.435, 9.101, 7.369], [3.344, 8.414, 6.338], [6.751, 7.572, 4.745], [5.025, 5.608, 4.763], [2.14, 5.275, 9.315], [0.845, 8.06, 4.996], [7.333, 6.904, 8.473], [6.792, 5.168, 6.85], [3.684, 1.567, 5.696], [6.533, 2.048, 9.688], [7.436, 10.052, 10.194], [6.051, 1.657, 3.717], [3.529, 7.525, 8.705], [9.284, 8.179, 9.251], [2.311, 0.338, 0.033], [6.13, 6.125, 2.038], [3.326, 2.845, 8.097], [2.227, 3.873, 5.992], [0.987, 3.866, 3.3], [7.072, 4.019, 4.525], [7.439, 1.354, 6.704], [6.539, 7.746, 0.112], [9.806, 0.328, 5.259], [1.138, 1.874, 4.815], [0.342, 5.625, 5.039], [7.348, 9.997, 4.774], [7.076, 0.849, 1.365], [9.18, 5.162, 3.29], [4.962, 3.532, 6.195], [3.366, 2.271, 2.916], [9.956, 5.394, 9.166], [9.483, 3.236, 5.14], [0.155, 10.289, 9.182], [3.585, 4.8, 2.365], [10.33, 9.301, 0.979], [4.99, 10.046, 6.846], [5.347, 8.901, 9.041], [7.817, 8.875, 2.38], [5.162, 4.586, 9.382], [0.972, 2.537, 9.585], [10.401, 1.7, 7.198], [9.272, 7.863, 3.904]], "Si": [[5.971, 4.584, 5.558], [3.472, 2.993, 6.508], [7.739, 8.661, 4.022], [3.994, 3.377, 1.786], [8.529, 3.829, 3.867], [6.779, 2.164, 2.397], [7.602, 1.061, 10.359], [1.992, 6.981, 8.882], [4.543, 8.506, 7.619], [0.58, 0.759, 5.92], [10.563, 8.909, 9.95], [10.135, 6.982, 5.159], [7.15, 6.41, 0.861], [1.944, 1.888, 0.208], [9.142, 5.3, 0.036], [3.867, 9.253, 2.777]]}}, "run_times": ["melt and quench on the learned potential PET-MAD-S 1.6 (with VASP's single points, to correct its pressure), 6 runs (102 atoms): 7,107 to 10,899 s each on 4 vCPUs (AMD EPYC).", "r²SCAN+rVV10 relaxation in VASP, 6 runs (102 atoms): 229 to 394 s each on 16 vCPUs (AMD EPYC).", "r²SCAN response to a field in VASP, 4 runs (102 atoms): 400 to 1,722 s each on 16 vCPUs (AMD EPYC, Intel Xeon).", "r²SCAN+rVV10 force constants in VASP, 4 runs (102 atoms): 457 to 597 s each on 16 vCPUs (AMD EPYC, Intel Xeon).", "r²SCAN+rVV10 elastic constants in VASP, 5 runs (102 atoms): 563 to 1,235 s each on 16 vCPUs (AMD EPYC, Intel Xeon).", "HSE06 levels in VASP, 4 runs (102 atoms): 86 to 411 s each on 16 vCPUs (AMD EPYC, Intel Xeon).", "r²SCAN optical spectrum in VASP, 4 runs (102 atoms): 428 to 700 s each on 16 vCPUs (AMD EPYC, Intel Xeon).", "r²SCAN+rVV10 elastic constants in VASP, with no result: 610 s on 16 vCPUs (Intel Xeon)."]}